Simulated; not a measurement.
{"formula": "TiPt4Zn2Ga", "space_group": "P4/mmm", "property": "relaxed structure and formation energy", "method": {"name": "r²SCAN", "program": "our DFT code", "known_error": "On alloys and other crystals with few anions or none in our tests, it missed measured formation enthalpies by 0.05 eV per atom and volumes by 1.5% on average. Its competing phases and elements may have used any of our builds. Put on one zero, their energies agreed within 0.13 meV per atom in nine of ten, but about one magnetic run in fifty ended in another state."}, "notes": ["A learned potential took the relaxation's first steps, and DFT finished it. No distortion of lower symmetry was looked for, except any that an order of spins or orbitals brings, so the crystal may be unstable against one.", "The values with spin–orbit coupling rest on a further run, with no atom moved. All the others leave it out. In our tests on six compounds, our DFT code and VASP differed by 0.01 eV per atom on average in the coupling's effect on the formation energy.", "The hull is built from a list of measured and predicted phases of these elements, in the same method. Most of those were relaxed by a learned potential and then loosely by DFT, which in a few left the potential's cell as it was.", "In our tests the cohesive energies of 22 transition metals missed by 0.4 eV per atom on average, and a compound carries its elements' errors in proportion.", "The states at the Fermi level are averaged over about 0.1 eV.", "A label such as Zn1 counts that element's sites, in the structure's order.", "Our list of phases has no other structure of this formula, so none was compared."], "structure": {"cell": {"a": 4.561, "c": 5.649}, "sites": [["Ti", "1a", 0, 0, 0], ["Pt", "4i", 0, 0.5, 0.2535], ["Zn", "1b", 0, 0, 0.5], ["Zn", "1c", 0.5, 0.5, 0], ["Ga", "1d", 0.5, 0.5, 0.5]], "relaxed_in": "r²SCAN", "before_relaxation": {"source": "a calculated one from the Open Quantum Materials Database", "space_group": "P4/mmm", "cell": {"a": 4.598, "c": 5.696}, "sites": [["Ti", "1a", 0, 0, 0], ["Pt", "4i", 0, 0.5, 0.2526], ["Zn", "1b", 0, 0, 0.5], ["Zn", "1c", 0.5, 0.5, 0], ["Ga", "1d", 0.5, 0.5, 0.5]]}}, "values": {"formation_energy_eV_per_atom": -0.727, "energy_above_hull_meV_per_atom": 61, "cohesive_energy_eV_per_atom": 4.88, "band_gap_eV": 0.0, "states_at_fermi_level_per_eV_per_atom": 0.32, "unenhanced_sommerfeld_coefficient_mJ_per_K2_per_mol_of_atoms": 0.74, "density_g_per_cm3": 14.53, "volume_Å3_per_atom": 14.69, "magnetic_order": "none", "formation_energy_with_spin_orbit_eV_per_atom": -0.698, "band_gap_with_spin_orbit_eV": 0.0, "states_at_fermi_level_with_spin_orbit_per_eV_per_atom": 0.33, "dimensions_of_bonding": 3, "is_polar": false, "nearest_neighbours_Å": {"Pt–Ga": 2.67, "Pt–Zn": 2.67, "Ti–Pt": 2.69}, "neighbours": {"Ti": "8 Pt at 2.69 Å and 2 Zn at 2.82 Å", "Pt": "4 Zn (2 at 2.67 and 2 at 2.69 Å), 2 Ga at 2.67 Å, 2 Ti at 2.69 Å and 2 Pt at 2.79 and 2.86 Å", "Zn1": "8 Pt at 2.67 Å and 2 Ti at 2.82 Å", "Zn2": "8 Pt at 2.69 Å and 2 Ga at 2.82 Å", "Ga": "8 Pt at 2.67 Å and 2 Zn at 2.82 Å"}, "lowest_mixture_of_other_formulas": [{"formula": "TiPt2Zn", "space_group": "I4/mmm", "share_of_atoms": 0.5, "formation_energy_eV_per_atom": -0.906, "structure_is_from": "our own calculations"}, {"formula": "PtGa", "space_group": "P6_3/mmc", "share_of_atoms": 0.25, "formation_energy_eV_per_atom": -0.708, "structure_is_from": "Alexandria"}, {"formula": "PtZn", "space_group": "P4/mmm", "share_of_atoms": 0.25, "formation_energy_eV_per_atom": -0.632, "structure_is_from": "the Materials Project"}], "energy_above_that_mixture_meV_per_atom": 61}, "notes_on_the_results": {"notes": ["The formation energy is relative to ω-Ti (lower in r²SCAN than its usual form), fcc Pt, hcp Zn and α-Ga.", "No lower state came from starting with parallel or opposed spins."]}, "run_times": {"relaxation_and_ground_state": ["The learned potential PET-MAD, first guess at the structure, which DFT may not use (8 atoms): 15 s on 4 vCPUs (AMD EPYC).", "Our DFT code, r²SCAN single point, 9 runs: from 7 s (8 atoms, 256 k-points, light settings) to 29 s (16 atoms, 128 k-points, spin-polarised, light settings) on 4 vCPUs (AMD EPYC), summing to 2.1 min.", "Our DFT code, r²SCAN single point (16 atoms, 128 k-points, spin-polarised, light settings): 11 s on 16 vCPUs (AMD EPYC).", "Our DFT code, r²SCAN relaxation (8 atoms, 320 k-points, 5 steps): 14 s on 4 vCPUs (AMD EPYC).", "Our DFT code, r²SCAN single point with band energies (8 atoms, 360 k-points, bands at 165 k-points): 14 s on 4 vCPUs (AMD EPYC).", "Our DFT code, r²SCAN single point with density of states (8 atoms, 245 k-points, 1,960-point k-mesh for the density of states): 15 s on 4 vCPUs (AMD EPYC).", "Our DFT code, r²SCAN+SOC single point with density of states (8 atoms, 245 k-points, 1,960-point k-mesh for the density of states): 23 s on 16 vCPUs (AMD EPYC).", "Together these used 21 vCPU-minutes."]}}